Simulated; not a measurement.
{"material": "amorphous Al₅₄La₄₆ oxynitride with 5% N", "nominal_atomic_percent": {"Al": 21.92, "La": 18.67, "N": 2.97, "O": 56.44}, "how_its_cells_were_made": "The learned potential PET-MAD-S 1.6 cooled 6 melts of about 101 atoms (starting temperature 3400 to 4200 K) at 76 to 93 K/ps, with its pressure corrected to DFT's, to 45% of their starting temperature, and then to 300 K in a few ps. VASP, in r²SCAN+rVV10 without spin, then relaxed each glass's atoms and volume at 0 K. Springs kept the hot anions from pairing. So fast a quench leaves more disorder than a real glass has, and the composition may really crystallise or unmix.", "cell": "Number 6 of 6. One cell's values scatter about the glass's.", "atoms_in_the_cell": {"Al": 22, "La": 19, "N": 3, "O": 57}, "structure": {"method": "A learned potential's quench, last relaxed in r²SCAN+rVV10 by our DFT code.", "cubic_cell_side_angstrom": 11.238, "positions_angstrom": {"Al": [[1.26, 10.15, 8.85], [4.81, 8.58, 2.04], [1.97, 4.88, 6.77], [11.1, 8.43, 10.58], [0.68, 5.31, 9.82], [1.26, 7.62, 7.91], [3.18, 10.48, 3.49], [4.18, 6.75, 8.24], [10.19, 2.31, 5.44], [0.53, 9.12, 2.36], [6.11, 9.44, 10.76], [7.55, 3.51, 5.87], [2.33, 3.72, 0.92], [6.38, 0.91, 1.0], [0.82, 4.14, 3.88], [7.03, 6.52, 6.91], [7.87, 9.03, 5.23], [7.66, 3.21, 10.35], [4.6, 2.87, 10.78], [1.04, 9.46, 5.51], [8.82, 1.4, 7.75], [9.83, 10.61, 4.22]], "La": [[1.29, 2.19, 9.11], [2.9, 6.96, 4.49], [10.38, 6.8, 4.9], [9.96, 5.72, 1.17], [4.46, 9.85, 7.57], [6.4, 0.53, 4.89], [6.33, 5.93, 11.14], [2.13, 1.06, 5.92], [8.42, 8.9, 1.7], [0.71, 1.22, 2.55], [2.96, 11.11, 11.23], [9.53, 0.49, 10.77], [9.33, 4.74, 8.22], [6.74, 5.89, 3.62], [8.45, 2.76, 2.62], [8.32, 8.98, 8.62], [2.79, 7.36, 11.17], [4.81, 3.34, 7.6], [4.43, 3.11, 3.24]], "N": [[2.94, 8.09, 8.42], [6.9, 4.72, 7.03], [1.29, 5.34, 5.13]], "O": [[0.92, 7.83, 6.24], [8.87, 11.13, 8.54], [2.0, 3.66, 2.65], [3.51, 2.86, 9.46], [4.12, 3.85, 0.93], [6.66, 3.35, 4.37], [10.17, 1.87, 1.37], [4.79, 9.99, 3.05], [7.57, 1.87, 6.59], [4.89, 1.26, 0.18], [9.6, 9.36, 10.78], [10.41, 1.91, 7.11], [6.24, 7.58, 2.05], [0.73, 8.27, 3.87], [2.83, 9.66, 5.02], [4.53, 1.27, 6.27], [4.42, 6.17, 9.91], [0.07, 7.94, 1.14], [3.38, 7.57, 2.23], [9.63, 9.2, 5.43], [4.51, 5.29, 3.9], [6.78, 9.91, 6.28], [3.63, 5.49, 7.08], [9.26, 3.85, 5.47], [1.07, 5.77, 8.12], [7.43, 7.33, 5.33], [1.52, 9.26, 10.63], [11.06, 3.85, 9.62], [2.21, 3.16, 7.04], [7.0, 10.57, 0.58], [9.32, 1.13, 4.39], [10.36, 10.25, 2.48], [1.69, 5.09, 0.01], [6.01, 10.04, 9.16], [4.57, 9.11, 0.33], [1.94, 10.24, 2.18], [0.37, 0.22, 9.77], [2.87, 11.11, 8.98], [0.48, 2.54, 4.59], [8.66, 6.86, 7.61], [1.29, 10.42, 7.06], [7.97, 10.07, 3.78], [10.89, 6.63, 10.26], [1.92, 2.06, 0.44], [0.08, 8.69, 8.74], [6.0, 3.57, 10.0], [7.61, 4.79, 1.77], [0.36, 10.92, 4.65], [7.63, 2.01, 0.39], [8.61, 2.49, 9.11], [9.07, 7.03, 2.9], [6.31, 1.44, 2.64], [5.69, 7.43, 7.61], [8.35, 4.85, 10.41], [10.62, 4.62, 2.99], [7.18, 8.04, 10.68], [3.07, 1.01, 3.68]]}}, "density": {"method": "The volume that VASP's r²SCAN+rVV10 gave after the learned potential's quench.", "known_error": "It was 4% from the measured density (root mean square) in 45 oxide glasses and dense films.", "g_per_cm3": 4.9}, "thermal_conductivity": {"method": "Calculated by the harmonic theory of Allen and Feldman, in r²SCAN+rVV10 without spin, by our plane-wave PAW DFT code. That relaxed the cell's atoms again at its volume, to 0.003 eV/Å, and found its force constants by perturbation theory, at 500 eV and Γ. They were interpolated to 4×4×4 wavevectors, with the long-ranged forces of the Born charges. A mode's diffusivity sums its couplings to the others by the heat flux, and we gave that sum's delta function a Gaussian's standard deviation of 1.1 meV, which is four spacings of the lower half of the modes. The modes have Bose–Einstein statistics, and the structure is frozen at every temperature. Anharmonicity, the long free paths of sound waves, any electrons' heat and a film's interfaces are left out.", "known_error": "It usually reads low, and it failed its check on films. For about 55 bulk oxide glasses at room temperature, it gave a median 0.8 of the measured value, and 0.65 to 1.1 for eight in ten. About a quarter of those were measured as diffusivities, which we multiplied by our own heat capacities. For 19 oxide and nitride films the median was 0.8 too, but that range was 0.5 to 1.6, and it predicted the changes between one laboratory's films no better than assuming none. In–Zn and In–Ga–Zn oxides read 0.45 to 0.75, and no oxide of Hf or Zr could be checked. Other temperatures are nearly unchecked, and the cold values can be much lower still, as Si₃N₄'s was at 100 K.", "at_300_k_w_per_m_k": 0.821, "along_x_y_and_z_at_300_k_w_per_m_k": [0.753, 0.809, 0.9], "by_temperature_w_per_m_k": {"100 K": 0.403, "150 K": 0.564, "200 K": 0.681, "250 K": 0.763, "300 K": 0.821, "400 K": 0.893, "500 K": 0.934, "600 K": 0.958}}, "dielectric_response": {"method": "Perturbation theory in r²SCAN+rVV10 by our DFT code, on a shifted 2×2×2 mesh, with the ions' part from the harmonic modes at Γ. One soft mode can dominate that part in a cell.", "known_error": "These weren't themselves checked against measurements. In 356 oxide cells both constants were a median 2% above those of a method in VASP, whose static constant erred by about 25% against measured oxides. That one was 1.6 to 1.8 times too high for five of nine films with much La or Zr, and only 0.4 to 0.6 of the four highest measured constants, those of Nb₂O₅, SrTa₂O₆, LaLuO₃ and a bismuth borate.", "electronic_dielectric_constant": 3.65, "static_dielectric_constant": 19.6, "mean_born_charges_e": {"Al": 2.63, "La": 4.01, "N": -2.53, "O": -2.22}}, "run_times": ["r²SCAN+rVV10 relaxation, perturbation theory with a field and Allen–Feldman sums in our DFT code (101 atoms): 610 s on 16 vCPUs (AMD EPYC)."]}